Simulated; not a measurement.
{"formula": "IrTaO4", "space_group": "I4_1md", "property": "effective masses", "method": {"name": "r²SCAN without spin–orbit coupling or phonons, as the bare bands' conductivity masses, averaged over each edge's carriers at 300 K", "program": "The DFT code and BoltzTraP2 26.3.1", "known_error": "We have no test on the edges of a gap that may lie between d levels, whose masses depend strongly on the functional."}, "notes": ["A carrier's mass is the harmonic mean over directions.", "The distance to the next band is the least at one k-point, among the states within 0.1 eV of the edge.", "Spin–orbit coupling on its heavy atoms can change the masses markedly.", "Coordinates of k are in the reciprocal axes of the conventional cell.", "The remaining notes are on the crystal's structure and ground state.", "In our tests on compounds of Rh, Ir, Pd, Pt or Au with oxygen or a halogen, the gap in r²SCAN was typically 30 to 50% narrower than HSE06's, which may itself be too wide.", "With spin–orbit coupling a gap in r²SCAN is usually too narrow, so it needn't be nearer the real one than the gap without."], "caution": "Some of these results are doubtful; see the notes after them.", "values": {"electron_mass_mₑ": 2.3, "electron_masses_by_direction_mₑ": {"in the ab plane": 3.0, "along c": 1.5}, "electron_density_of_states_mass_mₑ": 6.8, "effective_density_of_conduction_states_at_300_K_per_cm3": 4.5e+20, "conduction_bottom_at": "near k = (0.1, 0.1, 0.64)", "distance_to_the_next_conduction_band_eV": 0.13, "hole_mass_mₑ": 1.3, "hole_masses_by_direction_mₑ": {"in the ab plane": 1.4, "along c": 1.2}, "hole_density_of_states_mass_mₑ": 2.0, "effective_density_of_valence_states_at_300_K_per_cm3": 7.3e+19, "valence_top_at": "near k = (0, 0, 0.66)", "distance_to_the_next_valence_band_eV": 0.64}, "structure": {"cell": {"a": 6.756, "c": 5.97}, "sites": [["Ir", "4a", 0, 0, 0], ["Ta", "4a", 0, 0, 0.4809], ["O", "8b", 0, 0.1978, 0.7387], ["O", "8b", 0, 0.2054, 0.2591]], "relaxed_in": "r²SCAN", "starting_structure": "a calculated one from the Alexandria database"}, "ground_state": {"method": "r²SCAN", "program": "dft", "energy_above_hull_meV_per_atom": 95, "magnetic_order": "none"}, "notes_on_the_results": {"notes": ["The conduction band comes within 0.02 eV of its bottom at a point near k = (0, 0, 0.66) too.", "The gap of these bands, 1.40 eV, is well under HSE06's with spin–orbit coupling, 2.35, so their edges may be other states than the real ones, or have other shapes."]}, "run_times": {"this_property": ["r²SCAN single point with band energies, 2 runs (12 atoms, 4×4×4 k-mesh): 7 s (bands at 1 k-point) and 16 s (bands at 46 k-points) on 4 vCPUs (AMD EPYC).", "r²SCAN single point with band energies, 4 runs (12 atoms, 4×4×4 k-mesh): from 10 s (bands at 252 k-points) to 13 s (bands at 320 k-points) on 16 vCPUs (AMD EPYC), summing to 46 s.", "BoltzTraP2, band interpolation and Boltzmann transport (12 atoms, 5 bands, 505 irreducible k-points): 7 s on 4 vCPUs (Intel Xeon).", "Together these used 14 vCPU-minutes."]}}